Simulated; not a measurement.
{"formula": "CaLa3Zn3", "space_group": "Cmmm", "property": "relaxed structure and formation energy", "method": {"name": "r²SCAN", "program": "dft", "known_error": "On alloys and other crystals with few anions or none in our tests, it missed measured formation enthalpies by 0.05 eV per atom and volumes by 1.5% on average. Its competing phases and elements may have used any of our builds. Put on one zero, their energies agreed within 0.13 meV per atom in nine of ten, but about one magnetic run in fifty ended in another state."}, "notes": ["A learned potential took the relaxation's first steps, and DFT finished it. No distortion of lower symmetry was looked for, except any that an order of spins or orbitals brings, so the crystal may be unstable against one.", "The hull is built from a list of measured and predicted phases of these elements, in the same method. Most of those were relaxed by a learned potential and then loosely by DFT, which in a few left the potential's cell as it was.", "The states at the Fermi level are averaged over about 0.1 eV.", "A label such as La1 counts that element's sites, in the structure's order.", "The formation energy is relative to fcc Ca, double hcp La and hcp Zn.", "Our list of phases has no other structure of this formula, so none was compared."], "structure": {"cell": {"a": 10.386, "b": 10.605, "c": 7.146}, "sites": [["Ca", "4g", 0.2965, 0, 0], ["La", "4h", 0.2601, 0, 0.5], ["La", "4i", 0, 0.2063, 0], ["La", "4j", 0, 0.2911, 0.5], ["Zn", "4k", 0, 0, 0.3072], ["Zn", "8m", 0.25, 0.25, 0.2458]], "relaxed_in": "r²SCAN", "before_relaxation": {"source": "a calculated one from the Alexandria database", "space_group": "Cmmm", "cell": {"a": 10.398, "b": 10.674, "c": 7.176}, "sites": [["Ca", "4g", 0.2965, 0, 0], ["La", "4h", 0.2601, 0, 0.5], ["La", "4i", 0, 0.2079, 0], ["La", "4j", 0, 0.2865, 0.5], ["Zn", "4k", 0, 0, 0.3015], ["Zn", "8m", 0.25, 0.25, 0.2459]]}}, "values": {"formation_energy_eV_per_atom": -0.225, "energy_above_hull_meV_per_atom": 63, "cohesive_energy_eV_per_atom": 2.84, "band_gap_eV": 0.0, "states_at_fermi_level_per_eV_per_atom": 0.74, "unenhanced_sommerfeld_coefficient_mJ_per_K2_per_mol_of_atoms": 1.74, "density_g_per_cm3": 5.51, "volume_Å3_per_atom": 28.11, "magnetic_order": "none", "dimensions_of_bonding": 3, "is_polar": false, "nearest_neighbours_Å": {"Zn–Zn": 2.76, "La–Zn": 3.03, "Ca–Zn": 3.22}, "neighbours": {"Ca": "6 Zn (4 at 3.22 and 2 at 3.78 Å) and 6 La (2 at 3.59, 2 at 3.76 and 2 at 3.78 Å)", "La1": "6 Zn (2 at 3.03 and 4 at 3.22 Å), 2 La at 3.33 Å and 2 Ca at 3.59 Å", "La2": "6 Zn (2 at 3.10 and 4 at 3.17 Å), 2 La at 3.68 Å and 4 Ca (2 at 3.76 and 2 at 3.78 Å)", "La3": "6 Zn (4 at 3.20 and 2 at 3.38 Å) and 4 La (2 at 3.33 and 2 at 3.68 Å)", "Zn1": "1 Zn at 2.76 Å, 6 La (2 at 3.03, 2 at 3.10 and 2 at 3.38 Å) and 2 Ca at 3.78 Å [4 more Zn at 3.74 Å]", "Zn2": "6 La (2 at 3.17, 2 at 3.20 and 2 at 3.22 Å) and 2 Ca at 3.22 Å"}, "lowest_mixture_of_other_formulas": [{"formula": "CaLaZn2", "space_group": "Fm-3m", "share_of_atoms": 0.571, "formation_energy_eV_per_atom": -0.322, "structure_is_from": "the Materials Project"}, {"formula": "La2Zn", "space_group": "I4/mmm", "share_of_atoms": 0.429, "formation_energy_eV_per_atom": -0.242, "structure_is_by_analogy": true}], "energy_above_that_mixture_meV_per_atom": 63}, "notes_on_the_results": {"notes": ["No lower state came from starting with parallel or opposed spins."]}, "run_times": {"relaxation_and_ground_state": ["The learned potential PET-MAD, first guess at the structure, which DFT may not use (14 atoms): 11 s on 4 vCPUs (AMD EPYC).", "r²SCAN single point, 2 runs (14 atoms): 20 s (96 k-points, light settings) and 60 s (36 k-points, spin-polarised) on 4 vCPUs (Intel Xeon).", "r²SCAN single point, 9 runs: from 11 s (14 atoms, 96 k-points, spin-polarised, light settings) to 38 s (28 atoms, 48 k-points, spin-polarised, light settings) on 16 vCPUs (AMD EPYC), summing to 2.8 min.", "r²SCAN relaxation (14 atoms, 96 k-points, 5 steps): 16 s on 16 vCPUs (AMD EPYC).", "r²SCAN single point with band energies (14 atoms, 128 k-points, bands at 123 k-points): 21 s on 16 vCPUs (AMD EPYC).", "Together these used 61 vCPU-minutes."]}}